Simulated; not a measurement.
{"formula": "Sc2TiMnSi2", "space_group": "P-4m2", "property": "magnetic ground state among collinear orders", "method": {"name": "r²SCAN", "program": "dft", "known_error": "On metals of V to Ni other than oxides and halides in our tests, it told rightly whether a magnet has a net moment or is an antiferromagnet in 82 of 96, made strong magnets' net moments 14% too large on average, and gave moments to 13 of 22 that have no magnetic order. Its competing phases and elements may have used any of our builds. Put on one zero, their energies agreed within 0.13 meV per atom in nine of ten, but about one magnetic run in fifty ended in another state."}, "notes": ["The moments are spins alone, and a site's is that within a sphere whose radius is about 0.4 of its atom's shortest bond.", "Moments that are too large can reverse the polarisation's sign, as they do in iron.", "In our tests r²SCAN made most magnetic metals' net moments too large, a few by over half. A weak moment can be several times too large, and even a large one may not be real."], "caution": "Some of these results are doubtful; see the notes after them.", "structure": {"cell": {"a": 3.848, "c": 7.039}, "sites": [["Sc", "2g", 0, 0.5, 0.3454], ["Ti", "1a", 0, 0, 0], ["Mn", "1b", 0.5, 0.5, 0], ["Si", "2g", 0, 0.5, 0.7498]], "relaxed_in": "r²SCAN", "starting_structure": "a calculated one from the Open Quantum Materials Database"}, "values": {"magnetic_order": "ferrimagnetic", "kind_of_order_is_decided_in_this_method": true, "net_moment_μB_per_formula_unit": 1.35, "magnetisation_T": 0.15, "site_moments_μB": {"Sc": -0.15, "Ti": -0.89, "Mn": 3.12}, "spin_polarisation_at_fermi_level_percent": -30, "list_of_orders": [{"order": "parallel spins on Mn with Ti opposed", "energy_meV_per_magnetic_atom": 0}, {"order": "spins opposed in none of the Mn–Mn pairs at 3.85 Å and half at 7.04 Å", "energy_meV_per_magnetic_atom": 40}, {"order": "spins opposed in none of the Mn–Mn pairs at 3.85 Å and all at 7.04 Å", "energy_meV_per_magnetic_atom": 81}, {"order": "spins opposed in half of the Mn–Mn pairs at 3.85 Å and all at 7.04 Å", "energy_meV_per_magnetic_atom": 254}, {"order": "spins opposed in all of the Mn–Mn pairs at 3.85 Å and all at 7.04 Å", "energy_meV_per_magnetic_atom": 362}]}, "ground_state": {"method": "r²SCAN", "program": "dft", "energy_above_hull_meV_per_atom": 1}, "notes_on_the_results": {"notes": ["By their coarse meshes of k-points, the list's energies can be several meV off.", "The polarisation is averaged over about 0.1 eV, and is negative since it favours the minority spin.", "This is the lowest state found from eight collinear starts. The list's distances and energies, per Mn, are from rougher runs with fewer k-points, on the structure relaxed from parallel spins. With the two compared states relaxed and with the full k-points, the best other state of short period whose large spins aren't parallel (spins opposed in none of the pairs at 3.85 Å and all at 7.04 Å) lies 82 meV per Mn higher. An order that turns over less often, as with two layers up and two down, or unevenly, as with one spin in four, lies closer to parallel spins, at +40 meV per Mn in the rougher runs, but isn't counted as the best other state. The list leaves out further states, from +270 up."]}}